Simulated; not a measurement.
{"formula": "SrIrO4", "space_group": "Cmc2_1", "property": "altermagnetism and spin splitting", "method": {"name": "r²SCAN", "program": "dft", "known_error": "Its classing of a given order agreed with a second analysis for all 137 antiferromagnets in our tests, so it is as sure as the calculated order and structure."}, "notes": ["These values belong to the calculated collinear order, which may well not be the real one, and another order would have others.", "The values leave out spin–orbit coupling.", "The remaining notes are on the crystal's structure and ground state.", "The ground state's two gaps alone don't show whether spin–orbit coupling has inverted the bands.", "With spin–orbit coupling a gap in r²SCAN is usually too narrow, unless the bands are inverted, so it needn't be nearer the real one than the gap without.", "The magnetic orders were compared without spin–orbit coupling, which is strong on Ir, and can change which is lowest.", "r²SCAN can choose the wrong magnetic order, or give one to a crystal that really has none."], "caution": "The crystal's structure or ground state is in some doubt; see the notes after the results.", "values": {"is_altermagnet": false, "largest_spin_moment_within_a_sphere_μB": 0.91, "best_other_order_less_best_altermagnet_meV_per_magnetic_atom": -25}, "structure": {"cell": {"a": 3.831, "b": 14.413, "c": 5.753}, "sites": [["Sr", "4a", 0, 0.1548, 0], ["Ir", "4a", 0, 0.4132, 0.0528], ["O", "4a", 0, 0.0778, 0.5707], ["O", "4a", 0, 0.3035, 0.2306], ["O", "4a", 0, 0.3472, 0.782], ["O", "4a", 0, 0.4687, 0.3846]], "relaxed_in": "r²SCAN", "starting_structure": "a calculated one from the Alexandria database"}, "ground_state": {"method": "r²SCAN", "program": "dft", "energy_above_hull_meV_per_atom": 64, "magnetic_order": "antiferromagnetic"}, "notes_on_the_results": {"notes": ["In the calculated order, spins are parallel out to 3.81 Å, and opposed in all of the Ir–Ir pairs at 3.83 Å and in all at 5.41 Å. The real crystal's pattern can be another.", "It isn't an altermagnet, since a translation takes one spin's atoms to the other's, which makes the two spins' bands the same at every k-point. Of the orders that were searched, the best altermagnet lies 25 meV per Ir higher. That compares the best order of each sort on the structure and k-points of the search's rougher runs, and so leaves out what each gains by relaxing.", "The remaining notes are on the crystal's structure and ground state.", "Another structure of this formula, one built by analogy with a form of SrUO₄, in space group Pbcm, lies 51 meV per atom below the crystal.", "Without a U, the gap in r²SCAN of a compound with moments on an open d shell can be several times too narrow."]}}